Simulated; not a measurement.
{"material": "amorphous Sn₇₂Ge₁₉In₉ oxide", "family": "amorphous oxide semiconductors", "design": {"base": "Sn", "second": "Ge", "second_percent": 19, "third": "In", "third_percent": 9, "fourth": null, "fourth_percent": 0}, "nominal_atomic_percent": {"Ge": 6.43, "In": 3.05, "O": 66.16, "Sn": 24.37}, "method": "One cell of this glass, which learned potentials quenched from the melt and DFT then relaxed. One cell's values scatter about the glass's. Springs kept the hot anions from pairing. So fast a quench leaves more disorder than a real glass has, and the composition may really crystallise or unmix. VASP then calculated the cells in r²SCAN+rVV10 at one k-point, without spin. A cell counts as relaxed if no force is over 0.15 eV/Å. A learned potential proposes how the ions follow a strain or a field, and directions in which it slides are pinned. That can leave one cell's modulus a fifth too high. The moduli are Voigt's averages, an upper bound. Neighbours are counted within 1.32 times the cation's usual distance to its three nearest anions, and their means are over the cations. The mean bond length averages each kind of bond's median. The formation energy is from the elements' crystals and molecules, whose runs had their own cutoff and k-meshes, with no correction. The electrons' responses are plain r²SCAN's. The spectrum is of independent electrons on a finer mesh, with the empty bands raised by HSE06's shift. Tauc's line is fitted where α is 30,000 to 200,000 per cm, and no gap is given where it ends well below the cells' lowest transitions. The index is at 633 nm, from ε∞ in a finite field, with that spectrum's dispersion.", "check_against_measurements": {"summary": "Against measurements on dense films and bulk glasses of oxides and oxynitrides, this method's mean error, and its root-mean-square error in a change, were: density 1% low and 5% (45 cases); Young's modulus 18% low and 21% (29 cases); index 1% high and 3% (34 cases); dielectric constant κ 3% low and 37% (76 cases); Tauc gap 13% low and 23% (31 cases, and 1 with no value). Over amorphous materials of all sorts, they were 1% high and 2% for 50 bond lengths, and 1% high and 13% for 53 coordination numbers. No formation energy or thermal conductivity was compared.", "properties": {"density": {"bar": "met", "least_change_taken_as_resolved": "12%"}, "Young's modulus": {"bar": "missed, with an error in a change of 21% (23% among films), against a bar of 11% and 64% for predicting no change", "least_change_taken_as_resolved": "26%"}, "refractive index": {"bar": "missed, with an error in a change of 4.1% among films, against a bar of 3.5% and 19% for predicting no change", "least_change_taken_as_resolved": "7%"}, "dielectric constant κ": {"bar": "missed, with an error in a change of 37% (45% among films), against a bar of 15% and 90% for predicting no change", "least_change_taken_as_resolved": "57%"}, "mean bond length": {"bar": "missed, with an error in a change of 2.7% among films, against a bar of 2% and 22% for predicting no change", "least_change_taken_as_resolved": "4%"}, "mean coordination number": {"bar": "missed, with an error in a change of 13% (15% among films), against a bar of 10% and 69% for predicting no change", "least_change_taken_as_resolved": "17%"}}}, "atoms_in_the_cell": {"Ge": 7, "In": 2, "O": 67, "Sn": 25}, "density_g_per_cm3": 6.119, "youngs_modulus_gpa": 115.362, "mean_coordination": 5.647, "mean_bond_length_angstrom": 2.03, "formation_energy_ev_per_atom": -1.731, "bulk_modulus_gpa": 95.121, "shear_modulus_gpa": 44.443, "failures": [], "structure_from_the_learned_potential": {"cubic_cell_side_angstrom": 10.914, "positions_angstrom": {"Ge": [[8.622, 6.333, 3.619], [8.437, 5.89, 9.492], [10.756, 7.25, 1.564], [5.039, 6.577, 7.678], [0.77, 5.653, 8.705], [5.979, 9.671, 6.461], [10.194, 3.661, 4.818]], "In": [[5.323, 3.909, 6.438], [7.56, 1.595, 5.268]], "O": [[4.183, 7.385, 3.342], [5.317, 9.987, 2.79], [6.82, 8.851, 5.074], [9.522, 0.119, 1.086], [3.245, 9.144, 9.005], [5.743, 4.091, 1.381], [6.065, 8.189, 7.563], [6.287, 10.507, 8.094], [4.297, 9.382, 5.785], [5.025, 9.133, 0.192], [7.947, 1.95, 9.723], [10.532, 2.231, 3.79], [5.018, 7.142, 9.485], [6.9, 6.33, 3.385], [5.767, 5.878, 6.231], [9.316, 7.577, 4.642], [8.355, 4.728, 10.77], [5.749, 3.127, 9.94], [9.401, 9.707, 8.643], [3.673, 5.974, 0.595], [3.005, 3.384, 0.465], [10.48, 8.53, 0.345], [9.206, 2.844, 6.021], [1.939, 7.826, 5.336], [4.201, 1.345, 2.647], [9.863, 1.299, 8.216], [6.035, 2.99, 4.577], [0.412, 8.574, 2.681], [10.672, 10.191, 4.909], [0.651, 3.635, 1.37], [6.354, 1.18, 1.165], [10.139, 6.535, 9.289], [2.736, 0.035, 7.318], [8.138, 4.957, 8.039], [9.02, 4.716, 4.129], [2.133, 4.742, 9.405], [5.837, 0.378, 5.533], [4.488, 2.184, 7.37], [0.748, 10.326, 9.972], [2.907, 1.495, 4.892], [7.793, 8.867, 2.587], [9.341, 6.419, 2.015], [7.076, 2.479, 7.26], [0.671, 9.17, 7.434], [0.68, 6.073, 7.046], [2.497, 10.11, 3.743], [1.586, 7.263, 9.398], [2.037, 2.011, 8.855], [10.644, 1.849, 10.7], [0.698, 1.346, 6.206], [2.487, 8.581, 1.239], [3.114, 4.104, 6.299], [3.372, 6.949, 7.174], [1.687, 6.126, 3.51], [3.379, 4.191, 3.313], [0.788, 0.665, 2.296], [7.755, 7.429, 9.832], [8.464, 10.638, 6.173], [10.72, 3.993, 8.879], [2.661, 0.198, 0.49], [0.861, 4.102, 5.192], [4.842, 4.915, 8.41], [7.548, 10.165, 10.598], [8.192, 0.365, 3.6], [4.589, 0.696, 9.897], [1.026, 6.204, 0.891], [8.428, 2.671, 1.9]], "Sn": [[8.95, 3.13, 8.052], [1.177, 3.169, 10.281], [6.374, 8.825, 9.551], [5.984, 8.071, 3.368], [8.745, 9.479, 4.473], [2.34, 8.086, 3.383], [2.676, 0.145, 9.341], [5.914, 1.55, 8.647], [10.882, 8.479, 9.249], [9.289, 0.364, 9.954], [10.285, 2.096, 1.774], [4.26, 0.069, 4.305], [4.61, 0.11, 0.993], [2.229, 4.922, 1.885], [3.367, 7.749, 10.526], [2.664, 8.85, 6.968], [10.348, 10.739, 6.921], [2.021, 5.713, 5.62], [7.248, 3.166, 0.412], [0.978, 9.989, 1.1], [2.54, 2.151, 6.81], [4.266, 4.481, 10.254], [7.642, 10.674, 1.732], [4.969, 3.183, 2.922], [1.07, 0.706, 4.286]]}}, "structure_relaxed_by_dft": {"cubic_cell_side_angstrom": 10.904, "positions_angstrom": {"Ge": [[8.604, 6.322, 3.615], [8.42, 5.888, 9.483], [10.731, 7.24, 1.553], [5.048, 6.582, 7.654], [0.774, 5.658, 8.705], [5.992, 9.666, 6.456], [10.19, 3.659, 4.827]], "In": [[5.345, 3.909, 6.448], [7.563, 1.594, 5.262]], "O": [[4.167, 7.375, 3.338], [5.294, 9.969, 2.793], [6.822, 8.836, 5.063], [9.54, 0.099, 1.091], [3.246, 9.141, 8.994], [5.746, 4.09, 1.404], [6.083, 8.181, 7.555], [6.276, 10.501, 8.096], [4.302, 9.378, 5.787], [5.028, 9.128, 0.201], [7.947, 1.949, 9.727], [10.524, 2.227, 3.797], [5.007, 7.145, 9.475], [6.878, 6.315, 3.376], [5.755, 5.886, 6.191], [9.313, 7.562, 4.64], [8.336, 4.707, 10.748], [5.723, 3.11, 9.954], [9.378, 9.698, 8.624], [3.67, 5.969, 0.596], [3.003, 3.369, 0.459], [10.461, 8.518, 0.329], [9.201, 2.842, 6.032], [1.929, 7.824, 5.33], [4.201, 1.348, 2.644], [9.864, 1.304, 8.212], [6.037, 2.989, 4.582], [0.394, 8.572, 2.672], [10.662, 10.184, 4.899], [0.647, 3.64, 1.374], [6.354, 1.164, 1.158], [10.119, 6.535, 9.267], [2.73, 0.038, 7.296], [8.134, 4.958, 8.018], [9.01, 4.706, 4.131], [2.153, 4.735, 9.383], [5.845, 0.381, 5.522], [4.483, 2.182, 7.37], [0.735, 10.314, 9.949], [2.91, 1.513, 4.881], [7.785, 8.85, 2.572], [9.317, 6.397, 2.002], [7.068, 2.479, 7.263], [0.671, 9.166, 7.422], [0.674, 6.058, 7.037], [2.489, 10.103, 3.768], [1.584, 7.262, 9.389], [2.033, 2.014, 8.843], [10.655, 1.831, 10.697], [0.699, 1.348, 6.205], [2.473, 8.581, 1.237], [3.127, 4.115, 6.304], [3.368, 6.946, 7.172], [1.674, 6.12, 3.502], [3.36, 4.187, 3.316], [0.804, 0.671, 2.3], [7.736, 7.424, 9.845], [8.45, 10.623, 6.168], [10.713, 3.995, 8.885], [2.647, 0.194, 0.487], [0.873, 4.091, 5.205], [4.884, 4.917, 8.406], [7.556, 10.155, 10.583], [8.192, 0.36, 3.591], [4.577, 0.691, 9.89], [1.019, 6.196, 0.874], [8.431, 2.64, 1.888]], "Sn": [[8.933, 3.128, 8.061], [1.175, 3.168, 10.269], [6.366, 8.827, 9.545], [5.971, 8.06, 3.365], [8.744, 9.462, 4.461], [2.323, 8.084, 3.375], [2.668, 0.147, 9.325], [5.904, 1.549, 8.647], [10.857, 8.468, 9.225], [9.294, 0.362, 9.945], [10.293, 2.092, 1.78], [4.257, 0.072, 4.309], [4.599, 0.111, 0.993], [2.22, 4.921, 1.881], [3.359, 7.748, 10.517], [2.664, 8.846, 6.955], [10.337, 10.735, 6.911], [2.027, 5.714, 5.617], [7.23, 3.153, 0.426], [0.955, 9.987, 1.092], [2.541, 2.162, 6.799], [4.247, 4.485, 10.232], [7.649, 10.655, 1.723], [4.958, 3.187, 2.94], [1.074, 0.709, 4.288]]}}, "run_times": ["melt and quench on the learned potential PET-MAD-S 1.6 (with VASP's single points, to correct its pressure), 6 runs (100 to 101 atoms): 2,878 to 8,739 s each on 16 vCPUs (AMD EPYC).", "r²SCAN+rVV10 relaxation in VASP, 6 runs (100 to 101 atoms): 686 to 2,070 s each on 16 vCPUs (AMD EPYC).", "r²SCAN response to a field in VASP, 4 runs (100 to 101 atoms): 1,957 to 3,974 s each on 16 vCPUs (AMD EPYC).", "r²SCAN+rVV10 force constants in VASP, 4 runs (100 to 101 atoms): 1,345 to 2,458 s each on 16 vCPUs (AMD EPYC).", "r²SCAN+rVV10 elastic constants in VASP, 6 runs (100 to 101 atoms): 2,161 to 3,521 s each on 16 vCPUs (AMD EPYC).", "HSE06 levels in VASP, 4 runs (100 to 101 atoms): 218 to 537 s each on 16 vCPUs (AMD EPYC, Intel Xeon).", "r²SCAN optical spectrum in VASP, 4 runs (100 to 101 atoms): 1,413 to 1,981 s each on 16 vCPUs (AMD EPYC, Intel Xeon)."]}